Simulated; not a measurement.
{"formula": "Bi2CuIrO8", "space_group": "Cmmm", "property": "phonon spectrum", "method": {"name": "harmonic phonons by finite displacements in r²SCAN", "program": "The DFT code for the forces and phonopy 4.13 for the interpolation, with our own scripts for the force constants and sums", "known_error": "In our tests on crystals that r²SCAN makes magnetic metals, the highest optical frequency at Γ, without any longitudinal shift, was typically 4% from the measured one and at worst 19% (12 crystals), but it gave a stable ferromagnet (hcp Co) a large imaginary mode in two programs."}, "notes": ["The force constants are from frozen waves at 6 distinct wavevectors, on a superlattice that is at least 9 Å across. The softest waves were calculated again with more k-points.", "The electrons are smeared by 0.15 eV, which weakens any anomaly that comes from the Fermi surface.", "The sums over the modes are given whether or not the crystal survives to each temperature, and leave out anharmonicity, thermal expansion, the electrons' part and the spins' part.", "The k-points can move a metal's low modes far: in our tests a denser mesh raised one by half in one metal, and made a large imaginary one real in another.", "The spectrum is that of this magnetic state, and weak moments that the real metal lacks could hide an instability.", "An instability that the Fermi surface causes between the calculated wavevectors could be missed, as could a weak one to a uniform strain.", "The Debye temperature is that of a Debye spectrum with the same mean frequency, and can lie far from the usual one, which rests on the sound waves.", "Wavevectors q are in the reciprocal axes of the conventional cell.", "The vibrations are calculated without spin–orbit coupling, which can shift them with such heavy atoms.", "The remaining notes are on the crystal's structure and ground state.", "r²SCAN binds monovalent Cu in oxides too weakly against divalent Cu and the metal, by about 0.1 eV for each Cu atom in our test against measurement. So it makes Cu₂O unstable against CuO and Cu, though the real one is stable.", "Without a U, r²SCAN can turn an insulating oxide or halide with moments into a metal.", "The magnetic orders were compared without spin–orbit coupling, which is strong on Ir, and can change which is lowest.", "r²SCAN can give a metal moments that are too large, or that the real one lacks, and can choose the wrong order."], "caution": "Some of these results are doubtful; see the notes after them.", "structure": {"cell": {"a": 6.575, "b": 6.682, "c": 6.776}, "sites": [["Bi", "4k", 0, 0, 0.2446], ["Cu", "2b", 0.5, 0, 0], ["Ir", "2c", 0.5, 0, 0.5], ["O", "4g", 0.2094, 0, 0], ["O", "4h", 0.2094, 0, 0.5], ["O", "8n", 0, 0.3199, 0.2672]], "relaxed_in": "r²SCAN", "starting_structure": "a calculated one from the Alexandria database"}, "values": {"has_imaginary_modes": false, "highest_frequency_cm-1": 688, "optical_frequencies_at_gamma_cm-1": [49, 72, 94, 114, 125, 156, 186, 193, 207, 209, 209, 220, 224, 230, 250, 286, 292, 327, 395, 404, 413, 447, 464, 470, 472, 494, 523, 524, 543, 558, 602, 616, 659], "frequencies_at_zone_boundary_cm-1": {"q = (0, 0, 1/2)": [22, 56, 62, 73, 109, 110, 140, 141, 143, 174, 176, 177, 183, 190, 210, 226, 261, 261, 278, 323, 351, 371, 375, 433, 437, 456, 460, 478, 478, 528, 544, 554, 559, 599, 611, 656], "q = (1, 0, 0)": [24, 62, 69, 76, 100, 102, 120, 162, 162, 165, 174, 188, 192, 204, 206, 224, 231, 253, 281, 290, 325, 371, 424, 427, 451, 460, 471, 479, 479, 523, 533, 549, 554, 580, 585, 688], "q = (1, 0, 1/2)": [56, 62, 74, 86, 132, 138, 141, 151, 159, 164, 165, 165, 171, 187, 197, 238, 252, 254, 278, 300, 363, 382, 392, 430, 432, 437, 448, 465, 487, 532, 541, 548, 549, 568, 600, 685], "q = (1/2, 1/2, 0)": [63, 71, 97, 103, 104, 121, 129, 135, 136, 140, 162, 193, 206, 210, 211, 216, 241, 254, 261, 294, 304, 386, 417, 420, 435, 437, 457, 485, 518, 524, 526, 567, 579, 588, 596, 664], "q = (1/2, 1/2, 1/2)": [79, 90, 100, 108, 110, 114, 127, 133, 143, 161, 168, 177, 185, 203, 221, 233, 241, 265, 268, 291, 343, 372, 385, 391, 432, 441, 468, 472, 494, 523, 541, 574, 583, 586, 586, 666]}, "dispersion_cm-1": {"(ζ, 0, 0)": {"ζ = 0": [0, 0, 0, 49, 72, 94, 114, 125, 156, 186, 193, 207, 209, 209, 220, 224, 230, 250, 286, 292, 327, 395, 404, 413, 447, 464, 470, 472, 494, 523, 524, 543, 558, 602, 616, 659], "ζ = 1/2*": [51, 65, 71, 81, 102, 116, 120, 121, 138, 163, 185, 186, 197, 206, 222, 223, 239, 260, 276, 293, 312, 381, 402, 420, 434, 443, 469, 480, 520, 522, 527, 557, 572, 582, 609, 665], "ζ = 1": [24, 62, 69, 76, 100, 102, 120, 162, 162, 165, 174, 188, 192, 204, 206, 224, 231, 253, 281, 290, 325, 371, 424, 427, 451, 460, 471, 479, 479, 523, 533, 549, 554, 580, 585, 688]}, "(0, ζ, 0)": {"ζ = 0": [0, 0, 0, 49, 72, 94, 114, 125, 156, 186, 193, 207, 209, 209, 220, 224, 230, 250, 286, 292, 327, 395, 404, 413, 447, 464, 470, 472, 494, 523, 524, 543, 558, 602, 616, 659], "ζ = 1/2*": [44, 47, 48, 99, 105, 116, 119, 129, 139, 169, 196, 198, 199, 208, 220, 224, 228, 249, 269, 273, 326, 387, 419, 424, 450, 459, 468, 475, 483, 525, 530, 555, 559, 589, 594, 675], "ζ = 1": [24, 62, 69, 76, 100, 102, 120, 162, 162, 165, 174, 188, 192, 204, 206, 224, 231, 253, 281, 290, 325, 371, 424, 427, 451, 460, 471, 479, 479, 523, 533, 549, 554, 580, 585, 688]}, "(0, 0, ζ)": {"ζ = 0": [0, 0, 0, 49, 72, 94, 114, 125, 156, 186, 193, 207, 209, 209, 220, 224, 230, 250, 286, 292, 327, 395, 404, 413, 447, 464, 470, 472, 494, 523, 524, 543, 558, 602, 616, 659], "ζ = 1/4*": [16, 37, 56, 68, 80, 89, 130, 136, 149, 181, 186, 196, 198, 199, 208, 228, 237, 267, 279, 315, 325, 381, 400, 424, 442, 462, 465, 466, 489, 526, 534, 552, 557, 600, 614, 657], "ζ = 1/2": [22, 56, 62, 73, 109, 110, 140, 141, 143, 174, 176, 177, 183, 190, 210, 226, 261, 261, 278, 323, 351, 371, 375, 433, 437, 456, 460, 478, 478, 528, 544, 554, 559, 599, 611, 656]}}, "density_of_states": {"bin_width_cm-1": 40, "percent_of_modes": [1, 7, 9, 9, 10, 9, 7, 4, 2, 4, 6, 9, 3, 8, 7, 1, 2, 0]}, "mean_frequency_cm-1": 312, "mean_frequency_by_element_cm-1": {"Bi": 130, "Cu": 184, "Ir": 188, "O": 389}, "debye_temperature_of_the_mean_frequency_K": 598, "widest_gap_cm-1": 39, "branch_groups": [{"branches": 35, "range_cm-1": [0, 617], "kinetic_energy_percent": {"O": 66, "Bi": 17}}, {"branches": 1, "range_cm-1": [656, 688], "kinetic_energy_percent": {"O": 100}}], "zero_point_energy_meV_per_atom": 58.0, "vibrational_free_energy_meV_per_atom": {"50 K": 58, "100 K": 56, "200 K": 44, "298 K": 25, "600 K": -73, "1000 K": -259}, "vibrational_entropy_J_per_K_mol_atoms": {"50 K": 2.0, "100 K": 6.5, "200 K": 15.4, "298 K": 22.7, "600 K": 38.2, "1000 K": 50.5}, "isochoric_heat_capacity_J_per_K_mol_atoms": {"50 K": 4.0, "100 K": 9.4, "200 K": 16.5, "298 K": 20.1, "600 K": 23.5, "1000 K": 24.4}, "isochoric_specific_heat_at_298_K_J_per_g_K": 0.301, "mean_on_site_force_constant_N_per_m": {"Bi": 292, "Cu": 159, "Ir": 560, "O": 167}, "rms_displacement_along_one_axis_at_298_K_Å": null, "rms_displacement_along_one_axis_at_0_K_Å": null, "rms_displacement_by_axis_at_298_K_Å": null}, "ground_state": {"method": "r²SCAN", "program": "dft", "energy_above_hull_meV_per_atom": 90, "magnetic_order": "ferromagnetic"}, "notes_on_the_results": {"notes": ["No mode is imaginary at the wavevectors that were calculated. Between them the interpolation dips to 13i cm⁻¹ in a few modes, which is probably its own error. Calculated directly at q = (0, 1/4, 0), where it gave 7i, the lowest mode is 22 cm⁻¹.", "The zone's boundary is listed only where a wave doubles the cell. The softest mode there has 54% of its kinetic energy on Bi, 33% on Ir and 13% on O, and moves the atoms mostly along b. Ir moves furthest.", "The displacements are unsettled and may be far off, and the sums at 50 to 200 K are less sure than the rest, since they rest on the longest waves, which the interpolation makes too soft.", "It's calculated as a metal, without LO–TO splitting, so if the real crystal has a gap, the top of each band of modes may be too low.", "The forces are those of its calculated ferromagnetic order at 0 K.", "The dispersion's lines are in the reciprocal axes of the conventional cell, and run from Γ up to the wave that doubles the primitive cell. A point with * is interpolated, which is least sure for the lowest branches, and can make a real mode imaginary. On a superlattice under 10 Å across, a low mode with * can be off by half or more, as one was in our test of HfVGe. Here the interpolation may well make the lowest modes too soft.", "The remaining notes are on the crystal's structure and ground state.", "The crystal's relaxation began in space group P-1 with 12 atoms in the primitive cell, and ended within 0.03 Å of the higher symmetry of space group Cmmm."]}, "run_times": {"this_property": ["r²SCAN single point, 76 runs (spin-polarised): from 11 s (12 atoms, 512 k-points) to 16 min (96 atoms, 50 k-points) on 16 vCPUs, summing to 4.0 h.", "phonopy, phonon spectrum and thermal properties from given force constants (12 atoms): 2 s on 4 vCPUs (AMD EPYC).", "phonopy, phonon density of states from given force constants (12 atoms): 2 s on 4 vCPUs (AMD EPYC).", "phonopy, phonon dispersion from given force constants (12 atoms): 1 s on 4 vCPUs (AMD EPYC).", "Together these used 65 vCPU-hours."]}}